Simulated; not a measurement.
{"formula": "Mg3MnO4", "space_group": "Pmmm", "property": "band gap", "method": {"name": "HSE06, without phonons or spin–orbit coupling", "program": "dft", "known_error": "In our tests on eight chalcogenides of divalent manganese, HSE06 missed the measured gap by 0.3 eV on average, and was about 1 eV too narrow in the one oxide."}, "notes": ["Whether the gap is direct is judged in the zone of the magnetic cell, which is twice as large as the crystal's primitive cell and folds its bands.", "Excitations within a partly filled d shell can absorb light far below this gap.", "The remaining notes are on the crystal's structure and ground state.", "r²SCAN+U can choose the wrong magnetic order, or give one to a crystal that really has none."], "structure": {"cell": {"a": 3.011, "b": 4.275, "c": 6.062}, "sites": [["Mg", "1a", 0, 0, 0], ["Mg", "2t", 0.5, 0.5, 0.2457], ["Mn", "1c", 0, 0, 0.5], ["O", "1e", 0, 0.5, 0], ["O", "1g", 0, 0.5, 0.5], ["O", "2s", 0.5, 0, 0.2368]], "relaxed_in": "r²SCAN+U (U = 1.7 eV on Mn)", "starting_structure": "a calculated one from the Open Quantum Materials Database"}, "values": {"band_gap_eV": 3.89, "gap_type": "indirect", "least_direct_gap_eV": 4.24, "sizes_of_the_largest_moments_within_atomic_spheres_μB": {"Mn": 4.18}}, "ground_state": {"method": "r²SCAN+U", "program": "dft", "energy_above_hull_meV_per_atom": 21, "band_gap_eV": 3.07, "magnetic_order": "antiferromagnetic"}, "run_times": {"this_property": ["HSE06 single point with band energies (16 atoms, 45 k-points, bands at 5 k-points, spin-polarised): 32 s on 16 vCPUs (Intel Xeon)."]}}